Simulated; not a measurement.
{"formula": "Na3TbEr2S6", "space_group": "C2/m", "property": "Bader charges", "method": {"name": "r²SCAN, with Bader's analysis of the density", "program": "our DFT code", "known_error": "In our tests on ten compounds of lanthanides with 4f in the core, our DFT code's charge on the lanthanide was 0.03 to 0.08 e higher than VASP's, and no other element's differed by more."}, "notes": ["A Bader charge is not an oxidation state: in a salt it's usually smaller, and in an alloy it also counts how the atoms share the space.", "Our own script averages the atoms' charges, and gives any maximum of the density on a bond between two like atoms of a non-metal or metalloid to those atoms.", "The remaining notes are on the crystal's structure and ground state.", "Tb and Er are calculated as trivalent, with their 4f electrons held in the core, so those moments and levels are left out. Their PAW files are pslibrary's, regenerated with an added f projector that was set by agreement with VASP.", "The gap in r²SCAN is usually too narrow, but the 4f levels that are left out, above all Pr's and Tb's, can really lie inside a wide gap, and make the real one narrower still."], "values": {"mean_charges_e": {"Na": 0.87, "Tb": 1.96, "Er": 1.97, "S": -1.42}, "mean_basin_volumes_Å3": {"Na": 9.3, "Tb": 15.9, "Er": 14.7, "S": 32.5}}, "structure": {"cell": {"a": 6.843, "b": 11.853, "c": 6.996, "beta": 109.04}, "sites": [["Na", "2a", 0, 0, 0], ["Na", "4g", 0, 0.3335, 0], ["Tb", "2d", 0, 0.5, 0.5], ["Er", "4h", 0, 0.1667, 0.5], ["S", "4i", 0.2389, 0, 0.7274], ["S", "8j", 0.2442, 0.3316, 0.7272]], "relaxed_in": "r²SCAN", "starting_structure": "a calculated one from the Alexandria database"}, "ground_state": {"method": "r²SCAN", "program": "our DFT code", "energy_above_hull_meV_per_atom": 0, "magnetic_order_without_4f_moments": "none"}, "run_times": {"this_property": ["Our DFT code, r²SCAN single point with Bader charges (12 atoms, 160 k-points): 42 s on 4 vCPUs (Intel Xeon)."]}}